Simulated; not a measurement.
{"formula": "SrAl2", "space_group": "Fd-3m", "property": "optical response and colour of a metal", "method": {"name": "r²SCAN", "program": "dft", "known_error": "In our tests on 21 metals, its reflectance near 633 nm missed the measured one by 4 percentage points in the median, but by 19 to 28 in copper, TiN and AuAl₂, and in an earlier test by 38 in VN."}, "notes": ["The spectrum is that of independent particles, without local fields or spin–orbit coupling. The free electrons' damping isn't calculated, but taken as 0.1 eV. The transitions between bands are smeared by 0.1 eV, and their lifetimes, which would smooth peaks and dips, are left out.", "A reflectance is a flat surface's at normal incidence, and the colour is that of its mirror reflection in daylight. They and ε are means over polarisations. The film is free-standing and has that mean ε, and the sunlight is AM1.5G. The sphere is far smaller than the wavelength, and a value for a range is a mean over photon energy. The dip is the lowest clear local minimum from 390 to 750 nm, and its place is only rough.", "The lowest plasmon is taken as the first energy at which ε₁ rises through zero with an ε₂ under 2, or under 5 if that zero is sharp. The strongest peak of energy loss can lie far higher. Over 8 eV ε₁ often grazes zero, so the plasmon can be many eV wide, and another zero could have counted. Its energy hasn't been tested against measurement.", "The remaining notes are on the crystal's structure and ground state.", "A real form can lie above another if it is made at high pressure or temperature. DFT can also misrank two forms, as r²SCAN puts rutile above anatase, and hcp Co above bcc."], "caution": "The crystal's structure or ground state is in some doubt; see the notes after the results.", "values": {"unscreened_plasma_energy_of_free_electrons_eV": 5.35, "lowest_plasmon_eV": 12.53, "interband_onset_eV": null, "reflectance_percent": {"450 nm": 59, "550 nm": 55, "633 nm": 62, "650 nm": 62}, "permittivity_at_633_nm": {"ε1": -7.8, "ε2": 16}, "dip_in_reflectance": {"wavelength_nm": 520, "reflectance_percent": 51}, "interband_ε2": {"0.5 eV": 82, "0.75 eV": 39, "1 eV": 28, "1.25 eV": 16, "1.5 eV": 27, "2 eV": 15, "3 eV": 10, "5 eV": 5.0}, "plasmonic_quality_−ε1/ε2_at_633_nm": 0.49, "colour_CIELAB": {"L*": 80, "a*": 6, "b*": -1, "C*": 6}, "sunlight_absorbed_by_an_opaque_piece_percent": 35, "daylight_through_a_10_nm_film_percent": 30, "absorption_of_a_small_sphere_in_water_um2_per_um3": {"400 to 700 nm": 19, "700 to 1350 nm": 5.2}, "mean_interband_ε2_from_800_to_2500_nm": 34}, "structure": {"origin_choice": 2, "cell": {"a": 8.262}, "sites": [["Sr", "8a", 0.125, 0.125, 0.125], ["Al", "16d", 0.5, 0.5, 0.5]], "relaxed_in": "r²SCAN", "starting_structure": "a calculated one from the Materials Project"}, "ground_state": {"method": "r²SCAN", "program": "dft", "energy_above_hull_meV_per_atom": 16, "magnetic_order": "none"}, "notes_on_the_results": {"notes": ["With the transitions between bands, the lowest plasmon lies at 12.53 eV, where the mean ε₁ rises through zero and ε₂, with the free electrons' part, is 0.18.", "Up to 8 eV, the mean ε₂ of the transitions between bands has a local peak of 28 at 1.5 eV. It is already over 1 at 0.3 eV, the lowest energy that is looked at, so no onset is given. A clear window, in which it stays under 1 just above the plasmon, is looked for only where the plasmon lies under 5 eV.", "The absorption of a small sphere of it in water has no strong, clear peak between 0.5 and 5 eV, but rises to 74 μm² per μm³ by 5 eV. The sphere's plasmon needs ε₁ near −3.5 and a small ε₂.", "The remaining notes are on the crystal's structure and ground state.", "The crystal lies 16 meV per atom above another structure of this formula, one from the Materials Project in space group Imma."]}, "run_times": {"this_property": ["r²SCAN single point with independent-particle optics (6 atoms, 432 k-points, 50 empty bands): 44 s on 4 vCPUs (AMD EPYC)."]}}